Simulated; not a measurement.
{"formula": "Ba3Ga3Ge2", "space_group": "Cmcm", "property": "relaxed structure and formation energy", "method": {"name": "r²SCAN", "program": "dft", "known_error": "On alloys and other crystals with few anions or none in our tests, it missed measured formation enthalpies by 0.05 eV per atom and volumes by 1.5% on average. Its competing phases and elements may have used any of our builds. Put on one zero, their energies agreed within 0.13 meV per atom in nine of ten, but about one magnetic run in fifty ended in another state."}, "notes": ["A learned potential took the relaxation's first steps, and DFT finished it. No distortion of lower symmetry was looked for, except any that an order of spins or orbitals brings, so the crystal may be unstable against one.", "The hull is built from a list of measured and predicted phases of these elements, in the same method. Most of those were relaxed by a learned potential and then loosely by DFT, which in a few left the potential's cell as it was.", "The states at the Fermi level are averaged over about 0.1 eV.", "A label such as Ba1 counts that element's sites, in the structure's order.", "The formation energy is relative to bcc Ba, α-Ga and diamond Ge.", "Our list of phases has no other structure of this formula, so none was compared."], "structure": {"cell": {"a": 4.362, "b": 12.791, "c": 16.921}, "sites": [["Ba", "4c", 0, 0.0234, 0.25], ["Ba", "8f", 0, 0.3338, 0.0943], ["Ga", "4c", 0, 0.7431, 0.25], ["Ga", "8f", 0, 0.067, 0.0507], ["Ge", "8f", 0, 0.3744, 0.6176]], "relaxed_in": "r²SCAN", "before_relaxation": {"source": "a calculated one from the Alexandria database", "space_group": "Cmcm", "cell": {"a": 4.411, "b": 12.857, "c": 17.055}, "sites": [["Ba", "4c", 0, 0.0263, 0.25], ["Ba", "8f", 0, 0.3354, 0.0941], ["Ga", "4c", 0, 0.7477, 0.25], ["Ga", "8f", 0, 0.0698, 0.05], ["Ge", "8f", 0, 0.3724, 0.6181]]}}, "values": {"formation_energy_eV_per_atom": -0.607, "energy_above_hull_meV_per_atom": 53, "cohesive_energy_eV_per_atom": 3.41, "band_gap_eV": 0.0, "states_at_fermi_level_per_eV_per_atom": 0.27, "unenhanced_sommerfeld_coefficient_mJ_per_K2_per_mol_of_atoms": 0.63, "density_g_per_cm3": 5.39, "volume_Å3_per_atom": 29.5, "magnetic_order": "none", "dimensions_of_bonding": 3, "is_polar": false, "nearest_neighbours_Å": {"Ga–Ga": 2.43, "Ga–Ge": 2.57, "Ba–Ge": 3.39}, "neighbours": {"Ba1": "4 Ge at 3.39 Å, 5 Ga (2 at 3.42, 2 at 3.56 and 1 at 3.59 Å) and 4 Ba at 4.19 Å", "Ba2": "4 Ge (2 at 3.46, 1 at 3.62 and 1 at 3.75 Å), 7 Ga at 3.49 to 3.77 Å and 2 Ba at 4.19 Å", "Ga1": "2 Ge at 2.70 Å (112° apart) and 7 Ba (2 at 3.56, 1 at 3.59 and 4 at 3.61 Å)", "Ga2": "1 Ga at 2.43 Å, 2 Ge at 2.57 Å and 6 Ba at 3.42 to 3.77 Å", "Ge": "3 Ga (2 at 2.57 and 1 at 2.70 Å) and 6 Ba at 3.39 to 3.75 Å"}, "lowest_mixture_of_other_formulas": [{"formula": "Ba3Ga4Ge2", "space_group": "C2/m", "share_of_atoms": 0.562, "formation_energy_eV_per_atom": -0.644, "structure_is_from": "Alexandria"}, {"formula": "Ba3Ga2Ge2", "space_group": "Immm", "share_of_atoms": 0.438, "formation_energy_eV_per_atom": -0.68, "structure_is_by_analogy": true}], "energy_above_that_mixture_meV_per_atom": 53}, "notes_on_the_results": {"notes": ["No moments survive from a start with parallel spins.", "Its electrons could fill whole bands, but these overlap the next by at least 1.34 eV."]}, "run_times": {"relaxation_and_ground_state": ["The learned potential PET-MAD, first guess at the structure, which DFT may not use (16 atoms): 12 s on 4 vCPUs (Intel Xeon).", "r²SCAN single point, 2 runs (16 atoms): 17 s (96 k-points, light settings) and 24 s (24 k-points, spin-polarised) on 4 vCPUs (AMD EPYC).", "r²SCAN single point, 2 runs (16 atoms): 12 s (192 k-points) and 15 s (96 k-points, spin-polarised, light settings) on 16 vCPUs (AMD EPYC).", "r²SCAN relaxation (16 atoms, 96 k-points, 7 steps): 24 s on 16 vCPUs (AMD EPYC).", "r²SCAN single point with band energies (16 atoms, 108 k-points, bands at 112 k-points): 26 s on 16 vCPUs (AMD EPYC).", "Together these used 24 vCPU-minutes."]}}